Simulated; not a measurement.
{"formula": "CsBa2SnS4Cl", "space_group": "P2_1/c", "property": "relaxed structure and ground state", "method": {"name": "PBE", "program": "VASP 6.6.1", "in_general": "The crystal is relaxed with density functional theory in VASP, a plane-wave PAW code, using PBE, a GGA functional, with spin. DFT starts from a learned potential's guess (PET-MAD or PET-OMat) where that lies near the starting structure, and from the starting structure too where the guess goes far. A few collinear magnetic orders are tried wherever a moment survives, and the relaxation keeps the starting symmetry unless such an order lowers it. All this is at 0 K, for perfectly ordered crystals, without zero-point energy, spin–orbit coupling, a Hubbard U or long-range dispersion forces. VASP gives the energies, forces and stresses, and our own optimiser moves the atoms and the cell, with the stress corrected for the finite cutoff."}, "values": {"volume_Å3_per_atom": 32.12, "density_g_per_cm3": 3.96, "formation_energy_eV_per_atom": -1.582, "band_gap_eV": 2.53, "least_direct_gap_eV": 2.54, "magnetic_order": "none"}, "structure": {"cell": {"a": 10.074, "b": 8.984, "c": 12.778, "beta": 91.09}, "sites": [["Cs", "4e", 0.0236, 0.0878, 0.3273], ["Ba", "4e", 0.2486, 0.5999, 0.4788], ["Ba", "4e", 0.4801, 0.0965, 0.3204], ["Sn", "4e", 0.2598, 0.1869, 0.5981], ["S", "4e", 0.0619, 0.175, 0.0573], ["S", "4e", 0.2846, 0.125, 0.782], ["S", "4e", 0.2874, 0.5373, 0.9978], ["S", "4e", 0.4453, 0.1543, 0.0627], ["Cl", "4e", 0.2867, 0.6684, 0.7224]], "relaxed_in": "PBE", "starting_structure": "a measured one from the Crystallography Open Database", "before_relaxation": {"space_group": "P2_1/c", "cell": {"a": 9.946, "b": 8.793, "c": 12.532, "beta": 90.75}, "sites": [["Cs", "4e", 0.0214, 0.0842, 0.3283], ["Ba", "4e", 0.2477, 0.602, 0.4766], ["Ba", "4e", 0.4796, 0.0921, 0.3224], ["Sn", "4e", 0.2576, 0.1886, 0.5996], ["S", "4e", 0.0596, 0.1749, 0.0592], ["S", "4e", 0.2813, 0.1278, 0.7847], ["S", "4e", 0.2826, 0.5386, 0.9997], ["S", "4e", 0.4465, 0.1598, 0.0626], ["Cl", "4e", 0.2836, 0.6718, 0.726]]}}, "measured": ["Measured at 153 K: a = 9.946 Å, b = 8.793 Å, c = 12.532 Å and β = 90.75° (Li et al., Journal of Solid State Chemistry, 2015; COD 1561913). The relaxed volume is 5.5% larger. In the measured cell, the relaxed fractional coordinates put every atom within 0.07 Å of its measured place."], "notes_on_the_results": {"notes": ["Relaxed CsBa₂SnS₄Cl: space group P2_1/c, 36 atoms in the primitive cell, 32.12 Å³ per atom, 3.96 g/cm³", "Neighbours: Cs has 7 S at 3.57 to 4.09 Å, 2 Cl at 3.78 and 3.86 Å and 1 Sn at 3.91 Å. Ba1 has 6 S at 3.18 to 3.29 Å and 2 Cl at 3.19 and 3.91 Å. Ba2 has 2 Cl at 3.21 and 3.31 Å, 6 S (5 at 3.22 to 3.38 and 1 at 3.84 Å) and 1 Sn at 3.79 Å [1 more S at 4.31 Å]. Sn has 4 S (2 at 2.40, 1 at 2.41 and 1 at 2.42 Å) [SnS₄ tetrahedron, angles 105 to 115°]. S1 has 1 Sn at 2.40 Å, 2 Ba at 3.22 and 3.27 Å and 3 Cs (1 at 3.57, 1 at 3.64 and 1 at 4.09 Å). S2 and S3 have 1 Sn at 2.41 to 2.42 Å, 3 Ba at 3.22 to 3.38 Å and 2 Cs at 3.58 to 3.91 Å. S4 has 1 Sn at 2.40 Å and 4 Ba (3 at 3.18 to 3.34 and 1 at 3.84 Å). Cl has 4 Ba (3 at 3.19 to 3.31 and 1 at 3.91 Å) and 2 Cs at 3.78 and 3.86 Å.", "Formation energy: −1.582 eV per atom, from bcc Cs (space group Im-3m), bcc Ba (space group Im-3m), grey Sn (space group Fd-3m), orthorhombic S₈ (space group Fddd) and Cl₂ molecules.", "Magnetism: no moments survive from a start with parallel spins.", "Band gap (PBE): 2.53 eV, indirect, from the zone-boundary point k = (0, 0.5, 0.5) to Γ. The least direct gap is 2.54 eV, at Γ. Here k is in the reciprocal axes of the conventional cell."]}, "run_times": {"this_calculation": ["The learned potential PET-MAD, first guess at the structure, which DFT may not use (36 atoms): 11 s on 4 vCPUs (Intel Xeon).", "VASP, PBE single point, 2 runs (36 atoms): 4.4 min (4 k-points, spin-polarised, light settings) and 11 min (24 k-points) on 32 vCPUs (Intel Xeon).", "The learned potential PET-OMat, finite-difference Hessian to precondition DFT's relaxation (36 atoms): 10 s on 4 vCPUs (Intel Xeon).", "VASP, PBE relaxation (36 atoms, 4 k-points, 3 steps): 9.3 min on 32 vCPUs (Intel Xeon).", "VASP, PBE single point with band energies (36 atoms, 8 k-points, bands at 57 k-points): 29 min on 32 vCPUs (Intel Xeon).", "Together these used 29 vCPU-hours."]}}